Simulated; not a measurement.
{"material": "amorphous Sn₇₂Ge₂₈ oxide", "family": "amorphous oxide semiconductors", "design": {"base": "Sn", "second": "Ge", "second_percent": 28, "third": null, "third_percent": 0, "fourth": null, "fourth_percent": 0}, "nominal_atomic_percent": {"Ge": 9.33, "O": 66.67, "Sn": 24.0}, "method": "The learned potential PET-MAD-S 1.6 cooled 6 melts of about 100 atoms (starting temperature 3300 to 4000 K) at 73 to 87 K/ps, with its pressure corrected to DFT's, to 45% of their starting temperature, and then to 300 K in a few ps. r²SCAN+rVV10 then relaxed each glass's atoms and volume at 0 K. Springs kept the hot anions from pairing. So fast a quench leaves more disorder than a real glass has, and the composition may really crystallise or unmix. VASP then calculated the cells in r²SCAN+rVV10 at one k-point, without spin. A cell counts as relaxed if no force is over 0.15 eV/Å. A learned potential proposes how the ions follow a strain or a field, and directions in which it slides are pinned. That can leave one cell's modulus a fifth too high. The moduli are Voigt's averages, an upper bound. Neighbours are counted within 1.32 times the cation's usual distance to its three nearest anions, and their means are over the cations. The mean bond length averages each kind of bond's median. The formation energy is from the elements' crystals and molecules, whose runs had their own cutoff and k-meshes, with no correction. The electrons' responses are plain r²SCAN's. ε∞ is from our DFT code, by perturbation theory on a 3×3×3 mesh, with the cells as VASP had relaxed them. The ions' part of κ is VASP's, with Born charges from a finite field at one k-point. The spectrum is VASP's, of independent electrons on a 3×3×3 mesh, with the empty bands raised by HSE06's shift. Tauc's line is fitted where α is 30,000 to 200,000 per cm, and no gap is given where it ends well below the cells' lowest transitions. The index is at 633 nm, from our DFT code's ε∞, with that spectrum's dispersion.", "check_against_measurements": {"summary": "Against measurements on dense films and bulk glasses of oxides and oxynitrides, this method's mean error, and its root-mean-square error in a change, were: density 1% low and 5% (45 cases); Young's modulus 18% low and 21% (29 cases); index 1% high and 3% (34 cases); dielectric constant κ 3% low and 37% (76 cases); Tauc gap 13% low and 23% (31 cases, and 1 with no value). Over amorphous materials of all sorts, they were 1% high and 2% for 50 bond lengths, and 1% high and 13% for 53 coordination numbers. No formation energy or thermal conductivity was compared. Those cases had ε∞ from VASP's finite field at one k-point, so the index and κ with our DFT code's ε∞ haven't been compared with measurements.", "properties": {"density": {"bar": "met", "least_change_taken_as_resolved": "12%"}, "Young's modulus": {"bar": "missed, with an error in a change of 21% (23% among films), against a bar of 11% and 64% for predicting no change", "least_change_taken_as_resolved": "26%"}, "refractive index": {"bar": "missed, with an error in a change of 4.1% among films, against a bar of 3.5% and 19% for predicting no change", "least_change_taken_as_resolved": "7%"}, "dielectric constant κ": {"bar": "missed, with an error in a change of 37% (45% among films), against a bar of 15% and 90% for predicting no change", "least_change_taken_as_resolved": "57%"}, "mean bond length": {"bar": "missed, with an error in a change of 2.7% among films, against a bar of 2% and 22% for predicting no change", "least_change_taken_as_resolved": "4%"}, "mean coordination number": {"bar": "missed, with an error in a change of 13% (15% among films), against a bar of 10% and 69% for predicting no change", "least_change_taken_as_resolved": "17%"}}}, "density_g_per_cm3": {"mean": 5.843, "standard_error": 0.128, "cells": 6}, "youngs_modulus_gpa": {"mean": 111.482, "standard_error": 7.218, "cells": 4}, "refractive_index": {"mean": 2.022, "standard_error": 0.035, "cells": 4}, "static_dielectric_constant": {"mean": 13.362, "standard_error": 0.918, "cells": 4}, "mean_coordination": {"mean": 5.43, "standard_error": 0.087, "cells": 6}, "mean_bond_length_angstrom": {"mean": 2.001, "standard_error": 0.007, "cells": 6}, "formation_energy_ev_per_atom": {"mean": -1.701, "standard_error": 0.011, "cells": 6}, "reuss_lower_bound_on_youngs_modulus_gpa": 98.113, "neighbours": {"Ge": {"O": {"number": 4.411, "median_distance_angstrom": 1.785}}, "O": {"Ge": {"number": 0.618, "median_distance_angstrom": 1.785}, "Sn": {"number": 2.098, "median_distance_angstrom": 2.065}}, "Sn": {"O": {"number": 5.826, "median_distance_angstrom": 2.065}}}, "notes_on_the_results": {"remarks": ["Cell 2 gave no elastic constants. They came out unstable, which this method's noise can cause.", "Cell 4 gave no elastic constants. They came out unstable, which this method's noise can cause.", "HSE06's highest filled and lowest empty levels at Γ, which may be a defect's, lie 2.35, 2.59, 2.34, 2.56 eV apart in the cells. It puts the six levels on each side of the gap 1.15 eV further apart, on average, than r²SCAN does.", "No Tauc gap is given, since the fitted line ends below the cells' lowest transitions.", "The cells' own indices are 2.091, 1.986, 2.068, 1.938, and those cells' mean density is 5.825 g/cm³."]}, "run_times": ["r²SCAN response to a field in our DFT code, 4 runs (99 to 102 atoms): 27 to 33 s each on one H100."]}